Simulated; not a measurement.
{"formula": "Sr2AlVO5", "space_group": "Ima2", "property": "refractive index and optical absorption", "method": {"name": "r²SCAN+U by independent particles, moved to HSE06's gap, without excitons, local fields, phonons or spin–orbit coupling", "program": "dft", "known_error": "We have no test on magnets, and in our tests on 54 other crystals with direct gaps over 1.2 eV, it missed the refractive index measured below the gap by 3% on average."}, "notes": ["HSE06 can hold up moments and open a false gap in a compound that is really a metal, as many with one d electron or a mixed valence are.", "The onsets share the error of HSE06's gap. In our tests on seven magnetic oxides of Ti or V, HSE06's gap was 0.9 to 2.2 eV wider than the measured one.", "The remaining notes are on the crystal's structure and ground state.", "In our tests on oxides, the gap in r²SCAN with a U missed measured ones by 0.5 eV on average, and was about as often too wide as too narrow.", "r²SCAN+U can choose the wrong magnetic order, or give one to a crystal that really has none."], "caution": "Some of these results are doubtful; see the notes after them.", "structure": {"cell": {"a": 14.97, "b": 5.721, "c": 5.501}, "sites": [["Sr", "8c", 0.1136, 0.0183, 0], ["Al", "4b", 0.25, 0.5737, 0.023], ["V", "4a", 0, 0, 0.4948], ["O", "4b", 0.25, 0.6802, 0.3263], ["O", "8c", 0.0098, 0.7481, 0.2478], ["O", "8c", 0.1461, 0.0606, 0.4833]], "relaxed_in": "r²SCAN+U (U = 1 eV on V)", "starting_structure": "a guess, made by putting other elements into another crystal's structure, and relaxing or resizing it with learned potentials"}, "values": {"refractive_index_at_long_wavelengths": 1.88, "electronic_permittivity": 3.54, "refractive_index_at_589_nm": 1.93, "refractive_index_at_589_nm_by_polarisation": {"along a": 1.83, "along b": 1.99, "along c": 1.95}, "birefringence_at_long_wavelengths": 0.122, "birefringence_at_589_nm": 0.154, "abbe_number": null, "onset_of_direct_absorption_at_1_per_μm_eV": 2.69, "onset_above_band_gap_eV": 0.24, "onset_of_direct_absorption_at_10_per_μm_eV": 5.11, "direct_absorption_at_589_nm_per_μm": 0, "efficiency_of_an_ideal_solar_cell_0.5_μm_thick_by_direct_absorption_percent": 6.0}, "ground_state": {"method": "r²SCAN+U", "program": "dft", "energy_above_hull_meV_per_atom": 0, "magnetic_order": "antiferromagnetic"}, "notes_on_the_results": {"notes": ["Every transition is moved up by 1.35 eV, which makes the least direct gap 2.60 eV, as in HSE06. The band gap in HSE06 is 2.46 eV, and without phonons nothing is absorbed between the two.", "The transition across r²SCAN+U's least direct gap, at Γ, is forbidden or nearly so: its Kane energy 2|p|²/m is under 0.01 eV. No transition at that point up to 3.0 eV higher has a mean Kane energy of 1 eV.", "Some polarisation reaches 1 per μm at 2.66 eV, but from 3.38 to 4.17 eV none does, and only at 4.28 eV do they all. By axis, it is first reached at 4.18 eV along a, 2.66 eV along b and 2.69 eV along c. In between, the strongest absorption falls back to 0.00 per μm, at 3.76 eV.", "Up to 10 eV, the mean ε₂, smoothed, has peaks of 0.25 at 2.9 eV, 2.1 at 5.4 eV and 2.9 at 7.6 eV.", "The mean index rises by 0.0512 from 656 to 486 nm, for an Abbe number of 18.1, which doesn't count, since the crystal absorbs at or near those wavelengths.", "Sunlight (AM1.5G) offers 6.8 mA/cm² above the band gap of 2.46 eV, of which a film 500 nm thick on a mirror, with no reflection at its front, absorbs 3.0 by direct transitions. With only the radiative loss of a perfect absorber with that gap, a film's efficiency would be 6.0%. That is as uncertain as the absorption near the edge.", "The shift exceeds the gap that it corrects, so the strength of the absorption near the edge is uncertain. Where that absorption is strong, the index is uncertain too, even at long wavelengths. In a magnet one shift for all transitions is crude, and those within an ion's own shell, which colour many such crystals, are missing.", "A weaker band lies below the main absorption, and the onset at 1 per μm may be either's."]}, "run_times": {"this_property": ["HSE06 single point with band energies (18 atoms, 32 k-points, bands at 2 k-points, spin-polarised): 73 s on 16 vCPUs (AMD EPYC).", "r²SCAN+U single point with independent-particle optics, 2 runs (18 atoms, 200 k-points, spin-polarised): 69 s (1 k-point for the optics, 54 empty bands) and 15 min (82 empty bands) on 16 vCPUs (AMD EPYC).", "Together these used 4.5 vCPU-hours."]}}